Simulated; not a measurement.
{"formula": "NaGa3Te5", "space_group": "R32", "property": "electric field gradients and quadrupole couplings", "method": {"name": "r²SCAN+rVV10", "program": "dft", "known_error": "In our tests on 74 crystals, 83 quadrupole couplings of various elements lay typically 10% from the measured ones, and within 25% four times in five, though small ones can be far off."}, "notes": ["The gradients are for atoms at rest. Vzz is the tensor's principal value of largest size. A coupling is the size of eQVzz/h, for the isotope's tabulated quadrupole moment Q (Stone, IAEA, INDC(NDS)-0833, 2021). A site's number counts its element's sites in the structure's order.", "Spin–orbit coupling is left out, which can move the gradients at and beside Te. In our tests it moved some heavy elements' by next to nothing, and Bi's in Bi₂Se₃ by over half.", "The remaining notes are on the crystal's structure and ground state.", "The gap in r²SCAN+rVV10 is typically 20 to 30% too narrow, by our tests.", "With spin–orbit coupling a gap in r²SCAN+rVV10 is usually too narrow, so it needn't be nearer the real one than the gap without."], "caution": "Some of these results are doubtful; see the notes after them.", "structure": {"cell": {"a": 14.636, "c": 17.793}, "sites": [["Na", "3a", 0, 0, 0], ["Na", "9e", 0.2552, 0, 0.5], ["Ga", "18f", 0.0042, 0.59, 0.7477], ["Ga", "18f", 0.0759, 0.8863, 0.2624], ["Te", "6c", 0, 0, 0.3276], ["Te", "9d", 0.4214, 0, 0], ["Te", "9e", 0.8283, 0, 0.5], ["Te", "18f", 0.0344, 0.5682, 0.3964], ["Te", "18f", 0.0619, 0.1907, 0.1214]], "relaxed_in": "r²SCAN+rVV10", "starting_structure": "a measured one from the Crystallography Open Database"}, "values": {"sites": {"Na1": {"Vzz_1e21_V_per_m2": -0.49, "asymmetry": 0.0, "isotope": "23Na", "quadrupole_coupling_size_MHz": 1.22, "highest_NQR_line_MHz": 0.61}, "Na2": {"Vzz_1e21_V_per_m2": -0.35, "asymmetry": 0.48, "isotope": "23Na", "quadrupole_coupling_size_MHz": 0.888, "highest_NQR_line_MHz": 0.461}, "Ga1": {"Vzz_1e21_V_per_m2": 3.47, "asymmetry": 0.94, "Vzz_axis": "at 89° to its shortest bond (to Te)", "isotope": "69Ga", "quadrupole_coupling_size_MHz": 14.4, "highest_NQR_line_MHz": 8.18}, "Ga2": {"Vzz_1e21_V_per_m2": 2.73, "asymmetry": 0.3, "Vzz_axis": "at 85° to its shortest bond (to Te)", "isotope": "69Ga", "quadrupole_coupling_size_MHz": 11.3, "highest_NQR_line_MHz": 5.73}, "Te1": {"Vzz_1e21_V_per_m2": -24.5, "asymmetry": 0.0}, "Te2": {"Vzz_1e21_V_per_m2": -47.5, "asymmetry": 0.6}, "Te3": {"Vzz_1e21_V_per_m2": -48.6, "asymmetry": 0.15}, "Te4": {"Vzz_1e21_V_per_m2": -12.1, "asymmetry": 0.21}, "Te5": {"Vzz_1e21_V_per_m2": -44.3, "asymmetry": 0.32}}}, "ground_state": {"method": "r²SCAN+rVV10", "program": "dft", "energy_above_hull_meV_per_atom": 0, "magnetic_order": "none"}, "notes_on_the_results": {"notes": ["By Löwdin's projections, Ga1's p orbital along the axis of Vzz holds 0.61 electrons, and the two across it 0.65 each on average; Ga2's p orbital along the axis of Vzz holds 0.60 electrons, and the two across it 0.65 each on average. These counts move charge from anions to cations, so they compare only between sites with like neighbours, and to about 0.03 electron. In our tests an imbalance of under 0.2 electron followed the gradient poorly.", "Where the asymmetry is near 1, Vzz's sign and axis say little.", "The remaining notes are on the crystal's structure and ground state.", "The ground state's band edges weren't searched for again with spin–orbit coupling, so its gap with that may be too wide."]}, "run_times": {"this_property": ["r²SCAN+rVV10 single point with electric field gradients (36 atoms, 54 k-points): 39 s on 16 vCPUs (AMD EPYC).", "r²SCAN+rVV10 single point (36 atoms, 54 k-points): 86 s on 16 vCPUs (AMD EPYC).", "Together these used 33 vCPU-minutes."]}}